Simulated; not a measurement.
{"material": "amorphous SiO₂/largely crystalline HfO₂ with an oxide layer of 50% Ac and 50% Hg", "family": "dipole layers between amorphous silica and largely crystalline hafnia", "design": {"dopant": "Hg", "codopant": "Ac", "share": 50}, "added_cations_1e14_per_cm2": {"Ac": 3.63, "Hg": 3.63}, "method": "Learned potentials made this structure. NEP89 quenched the two films, and PET-MAD relaxed them, and then, with every mass set to 25 u, melted the middle of the stack at 5000 K, held it at 3200 K for 4.5 ps, cooled it to 1400 K in 9 ps and then to 100 K, and relaxed it. r²SCAN at 500 eV (PAW, Γ point, dipole correction) then relaxed it for up to 12 steps, towards 0.12 eV/Å. Atoms tagged 0 stayed where the potentials put them, and those tagged 2 moved as one body. The undoped stacks' and crystalline oxides' values were calculated beforehand in the DFT code, with the same PAW files. A threshold shift is the vacuum step of a blank, which is the same stack with a layer of HfO₂, less this stack's.", "check_against_measurements": "This method missed its check: for six elements, differences between mean shifts were 0.32 V off, where 0.25 was allowed and predicting no change gives 0.44. That supports a large change's direction, and not its size. The other quantities are unchecked. No measured shift was compared for Ac. No measured shift was compared for Hg.", "limits": "There is no silicon channel, gate metal or fixed charge, and the layer was put at the interface by hand. The potentials have no explicit long-range electrostatics. PET-MAD's energies favour large dipoles more than r²SCAN's do, so it probably exaggerates differences between layers. The slab's free faces can set its gap. The melt's height is fixed by an assumed volume for each oxide, which the added thickness mostly repeats.", "note": "This is one small glass. Its step scatters from glass to glass by 0.6 to 1.2 V, depending on the layer, so only the mean of many is a prediction. A state's shares are as the DFT code divides it among the atoms, and another division would give other shares.", "zero_of_the_shifts": "The blank only adds HfO₂ to HfO₂, which should shift nothing, yet its vacuum step lies 0.26 ± 0.05 V from that of the stack with no layer, for an unknown cause. So the zero of these shifts is unsure by about that much, and those from the blank were mostly more negative than the measured ones.", "r2SCAN": {"vacuum_step_hafnia_less_silica_eV": -1.365, "slab_gap_eV": 1.932, "highest_filled_state_shares": {"Si": 0.03, "O": 0.93, "Hf": 0.01, "Ac": 0.01, "Hg": 0.01}, "lowest_empty_state_shares": {"Si": 0.02, "O": 0.48, "Hf": 0.02, "Ac": 0.01, "Hg": 0.48}, "threshold_shift_V": -0.61, "largest_force_left_eV_per_angstrom": 0.689, "dopants": {"Ac": {"effective_coordination_number": 6.69, "oxygen_bond_angstrom": 2.582, "share_of_its_oxygens_on_Si": 0.47, "share_of_its_oxygens_on_Hf": 0.42}, "Hg": {"effective_coordination_number": 2.65, "oxygen_bond_angstrom": 2.132, "share_of_its_oxygens_on_Si": 0.36, "share_of_its_oxygens_on_Hf": 0.45}}, "Si_O_Si_bridges": 45, "oxygens_on_one_Si": 7, "O_O_bonds": 0}, "structure_from_the_learned_potentials": {"cell_angstrom": [10.5, 10.5, 30.0], "elements": "Si Si O O O Si O Si Si O O Si O O Si O O O O O O Si O O Si Si Si Si O O O Si O O O O Si O Si O O O O O Si O O O Si O O Si O Si O O Si O O O Si O Si O O O O O Si O Si O O O O Hf O Hf O Hf O O Hf O Hf Hf O O Hf O O O Hf O Hf O Hf O O O Hf O Hf O Hf Hf O Hf O O O O O O O O O O O O Hf O O O O Hf Hf O O Hf O O O Hf Hf Hf O Hf O O Hf O O O O O O O Ac O O Ac Hg Hg O Ac O Hg O Hg O Ac", "tags": "011011000100011110110110101111011001110111111100100100111010000011000100212111112222122221121212211111221112212111212121221212121222212221112211111111111111111111", "positions_angstrom": [[5.265, 9.789, 6.492], [7.342, 5.93, 9.472], [10.026, 7.882, 12.75], [4.364, 3.748, 6.897], [0.064, 6.278, 11.053], [2.832, 5.682, 14.245], [2.082, 4.79, 7.548], [4.171, 7.804, 8.506], [0.012, 1.104, 7.219], [3.386, 10.101, 12.351], [4.382, 6.175, 8.225], [0.307, 8.926, 6.228], [2.952, 1.602, 7.702], [8.8, 1.744, 12.642], [9.215, 7.238, 11.364], [7.991, 4.203, 13.242], [8.235, 5.877, 10.825], [5.263, 8.869, 7.87], [9.739, 3.676, 11.362], [9.571, 10.491, 14.374], [6.665, 4.502, 9.018], [3.59, 8.618, 11.584], [1.819, 2.916, 9.384], [0.81, 10.486, 6.331], [10.119, 1.219, 13.469], [8.231, 9.89, 6.464], [1.102, 7.778, 13.259], [6.267, 7.199, 11.677], [3.404, 4.764, 13.045], [0.875, 0.775, 12.45], [0.596, 0.721, 8.717], [6.746, 5.146, 13.774], [2.801, 4.772, 15.625], [3.448, 6.298, 5.856], [4.139, 8.991, 5.566], [7.69, 7.884, 12.129], [2.403, 0.852, 11.911], [7.018, 2.959, 11.054], [2.056, 1.378, 9.035], [2.275, 7.83, 12.083], [9.265, 8.256, 10.062], [1.352, 6.267, 13.901], [6.171, 6.988, 10.034], [2.731, 0.831, 15.668], [0.224, 4.744, 10.653], [2.998, 2.325, 12.239], [1.498, 8.148, 5.436], [10.365, 4.466, 9.024], [8.347, 3.183, 12.022], [6.758, 9.815, 5.806], [2.825, 8.132, 7.647], [5.858, 3.429, 9.983], [8.307, 6.558, 8.317], [2.994, 7.885, 6.039], [3.77, 8.331, 9.998], [2.605, 0.607, 10.304], [3.155, 3.883, 11.722], [8.932, 0.849, 6.856], [1.415, 8.873, 14.374], [9.318, 9.075, 5.538], [3.603, 5.219, 7.117], [0.397, 2.699, 7.109], [4.455, 2.186, 7.504], [5.073, 0.924, 6.667], [4.491, 3.93, 10.754], [1.778, 4.498, 11.132], [5.297, 2.321, 8.903], [10.45, 8.149, 7.646], [1.056, 3.74, 8.217], [5.055, 8.188, 12.189], [9.045, 8.014, 8.475], [8.076, 9.159, 7.897], [2.152, 5.636, 24.504], [2.166, 4.471, 20.929], [9.148, 5.635, 24.5], [9.136, 8.328, 18.986], [3.87, 7.095, 18.639], [3.874, 5.916, 20.358], [1.167, 1.568, 18.605], [7.576, 0.382, 20.445], [9.141, 2.826, 24.56], [2.146, 0.385, 24.51], [0.399, 1.677, 24.138], [0.403, 0.423, 22.554], [9.008, 3.17, 19.011], [9.154, 9.514, 23.04], [9.152, 0.386, 24.512], [0.398, 3.15, 22.752], [3.9, 6.925, 24.136], [5.74, 4.261, 14.632], [5.677, 10.071, 20.897], [5.649, 8.075, 24.563], [7.412, 5.884, 20.373], [5.645, 0.385, 24.496], [2.16, 8.344, 18.923], [7.407, 0.418, 22.554], [2.15, 4.263, 23.033], [9.082, 4.498, 20.886], [7.429, 7.123, 18.694], [0.401, 4.172, 19.034], [5.617, 3.332, 19.082], [3.799, 4.48, 18.855], [9.145, 4.26, 23.034], [7.386, 5.672, 22.554], [0.37, 5.78, 20.368], [3.793, 0.386, 20.464], [7.185, 6.383, 14.767], [5.643, 4.265, 23.036], [2.152, 2.827, 24.561], [2.13, 6.94, 20.548], [2.15, 8.077, 24.562], [9.196, 2.343, 17.278], [2.136, 9.656, 20.796], [7.023, 2.011, 19.485], [7.404, 8.396, 22.751], [9.337, 1.668, 20.325], [5.645, 5.633, 24.515], [3.965, 9.622, 18.937], [3.888, 0.416, 22.549], [9.246, 8.472, 16.806], [5.65, 9.507, 23.033], [5.642, 2.825, 24.561], [0.307, 9.63, 18.873], [3.901, 8.392, 22.743], [5.588, 8.16, 16.832], [3.895, 1.676, 24.13], [2.228, 3.087, 19.414], [3.897, 3.14, 22.735], [7.433, 9.659, 18.873], [7.399, 6.925, 24.138], [0.403, 8.396, 22.741], [0.404, 5.673, 22.549], [7.392, 3.145, 22.741], [0.509, 0.534, 20.34], [0.402, 6.929, 24.132], [2.151, 9.513, 23.035], [3.904, 5.669, 22.552], [5.676, 8.381, 18.786], [2.126, 1.74, 20.91], [4.115, 1.985, 19.339], [7.395, 1.679, 24.132], [9.155, 8.075, 24.564], [5.596, 3.23, 17.097], [9.202, 9.668, 20.873], [5.628, 4.483, 20.85], [6.14, 10.4, 14.954], [0.381, 7.061, 18.722], [5.63, 7.056, 20.479], [5.2, 5.678, 16.464], [3.875, 6.824, 14.708], [0.242, 2.294, 14.521], [0.478, 0.128, 16.504], [9.84, 6.406, 16.399], [9.92, 3.943, 15.689], [7.397, 4.509, 18.823], [7.887, 8.791, 14.665], [6.047, 5.799, 12.443], [2.768, 2.776, 15.517], [9.151, 6.99, 20.567], [6.008, 1.631, 15.936], [2.142, 8.844, 17.028], [3.767, 9.204, 15.288]]}, "structure_after_r2SCAN": {"cell_angstrom": [10.5, 10.5, 30.0], "elements": "Si Si O O O Si O Si Si O O Si O O Si O O O O O O Si O O Si Si Si Si O O O Si O O O O Si O Si O O O O O Si O O O Si O O Si O Si O O Si O O O Si O Si O O O O O Si O Si O O O O Hf O Hf O Hf O O Hf O Hf Hf O O Hf O O O Hf O Hf O Hf O O O Hf O Hf O Hf Hf O Hf O O O O O O O O O O O O Hf O O O O Hf Hf O O Hf O O O Hf Hf Hf O Hf O O Hf O O O O O O O Ac O O Ac Hg Hg O Ac O Hg O Hg O Ac", "tags": "011011000100011110110110101111011001110111111100100100111010000011000100212111112222122221121212211111221112212111212121221212121222212221112211111111111111111111", "positions_angstrom": [[5.265, 9.789, 6.492], [7.376, 5.902, 9.467], [10.106, 7.817, 12.765], [4.364, 3.748, 6.897], [0.095, 6.178, 11.136], [2.969, 5.536, 14.199], [2.082, 4.79, 7.548], [4.171, 7.804, 8.506], [0.012, 1.104, 7.219], [3.454, 9.984, 12.301], [4.382, 6.175, 8.225], [0.307, 8.926, 6.228], [2.952, 1.602, 7.702], [8.875, 1.522, 12.482], [9.258, 7.166, 11.366], [8.063, 3.931, 13.199], [8.294, 5.806, 10.797], [5.263, 8.869, 7.87], [9.744, 3.541, 11.277], [9.728, 10.455, 14.368], [6.665, 4.502, 9.018], [3.66, 8.494, 11.593], [1.817, 2.91, 9.384], [0.81, 10.486, 6.331], [10.226, 1.102, 13.343], [8.231, 9.89, 6.464], [1.18, 7.723, 13.221], [6.338, 7.094, 11.698], [3.44, 4.652, 12.979], [0.95, 0.572, 12.333], [0.596, 0.721, 8.717], [6.799, 4.905, 13.696], [2.784, 4.613, 15.552], [3.448, 6.298, 5.856], [4.139, 8.991, 5.566], [7.761, 7.758, 12.174], [2.475, 0.734, 11.844], [7.028, 2.86, 11.001], [2.056, 1.378, 9.035], [2.356, 7.665, 12.078], [9.305, 8.196, 10.074], [1.426, 6.191, 13.992], [6.225, 6.954, 10.064], [3.007, 0.659, 15.438], [0.227, 4.663, 10.652], [3.047, 2.213, 12.2], [1.498, 8.148, 5.436], [10.365, 4.466, 9.024], [8.395, 2.953, 11.904], [6.758, 9.815, 5.806], [2.825, 8.132, 7.647], [5.873, 3.408, 9.96], [8.307, 6.558, 8.317], [2.994, 7.885, 6.039], [3.81, 8.274, 10.014], [2.678, 0.562, 10.241], [3.164, 3.769, 11.665], [8.932, 0.849, 6.856], [1.557, 8.775, 14.339], [9.318, 9.075, 5.538], [3.603, 5.219, 7.117], [0.397, 2.699, 7.109], [4.455, 2.186, 7.504], [5.073, 0.924, 6.667], [4.5, 3.903, 10.72], [1.764, 4.396, 11.167], [5.297, 2.321, 8.903], [10.45, 8.149, 7.646], [1.056, 3.74, 8.217], [5.099, 8.04, 12.242], [9.045, 8.014, 8.475], [8.076, 9.159, 7.897], [2.647, 5.307, 24.282], [2.67, 4.158, 20.703], [9.643, 5.307, 24.278], [9.577, 8.056, 18.706], [4.4, 6.83, 18.483], [4.364, 5.599, 20.172], [1.561, 1.287, 18.411], [8.072, 0.092, 20.233], [9.636, 2.498, 24.338], [2.642, 0.056, 24.288], [0.894, 1.348, 23.916], [0.898, 0.095, 22.332], [9.463, 2.944, 18.912], [9.65, 9.186, 22.818], [9.648, 0.058, 24.289], [0.893, 2.821, 22.529], [4.395, 6.597, 23.914], [5.736, 4.014, 14.46], [6.163, 9.724, 20.619], [6.145, 7.747, 24.341], [7.868, 5.639, 20.182], [6.14, 0.056, 24.274], [2.701, 8.093, 18.743], [7.903, 0.09, 22.331], [2.646, 3.934, 22.81], [9.58, 4.182, 20.682], [7.848, 6.888, 18.518], [0.886, 3.866, 18.849], [6.116, 3.05, 18.866], [4.282, 4.209, 18.625], [9.64, 3.932, 22.812], [7.881, 5.343, 22.332], [0.863, 5.448, 20.152], [4.29, 0.104, 20.246], [7.435, 5.976, 14.74], [6.138, 3.937, 22.814], [2.647, 2.499, 24.338], [2.57, 6.638, 20.272], [2.645, 7.749, 24.34], [9.539, 2.428, 17.032], [2.66, 9.355, 20.594], [7.523, 1.746, 19.302], [7.9, 8.067, 22.529], [9.823, 1.34, 20.093], [6.14, 5.305, 24.292], [4.395, 9.379, 18.667], [4.383, 0.088, 22.326], [9.718, 8.292, 16.667], [6.146, 9.178, 22.811], [6.138, 2.497, 24.338], [0.844, 9.264, 18.714], [4.396, 8.063, 22.521], [6.044, 7.971, 16.641], [4.39, 1.348, 23.908], [2.707, 2.766, 19.188], [4.392, 2.811, 22.513], [7.93, 9.423, 18.622], [7.894, 6.596, 23.916], [0.898, 8.067, 22.519], [0.9, 5.344, 22.327], [7.888, 2.817, 22.519], [0.983, 0.207, 20.136], [0.898, 6.601, 23.91], [2.647, 9.185, 22.812], [4.399, 5.34, 22.33], [6.162, 8.153, 18.62], [2.617, 1.424, 20.679], [4.606, 1.698, 19.108], [7.891, 1.35, 23.91], [9.65, 7.747, 24.341], [6.181, 3.06, 16.896], [9.673, 9.358, 20.648], [6.088, 4.192, 20.638], [6.373, 10.221, 14.743], [0.846, 6.651, 18.364], [6.1, 6.777, 20.32], [5.413, 5.472, 16.394], [4.032, 6.64, 14.63], [0.376, 2.34, 14.173], [0.829, -0.184, 16.301], [11.48, 6.532, 16.214], [9.245, 3.538, 15.282], [7.875, 4.272, 18.688], [8.158, 8.528, 14.731], [6.15, 5.659, 12.411], [2.888, 2.605, 15.401], [9.684, 6.667, 20.274], [6.387, 1.412, 15.762], [2.547, 8.383, 16.812], [4.151, 9.083, 15.047]]}, "run_times": ["melt and quench of 2 cells with the learned potential PET-MAD, 64 runs (162 atoms): 2,187 to 12,971 s each on 4 vCPUs (AMD EPYC, Intel Xeon).", "r²SCAN relaxation, 117 runs (162 atoms): 395 to 4,771 s each on 16 vCPUs (AMD EPYC, Intel Xeon).", "HSE06 single point (162 atoms): 1,364 s on 16 vCPUs (AMD EPYC)."]}